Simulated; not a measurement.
{"formula": "HoNi4As2", "space_group": "P4_2/mnm", "property": "electric field gradients and quadrupole couplings", "method": {"name": "r²SCAN", "program": "our DFT code", "known_error": "In our tests on 74 crystals, 83 quadrupole couplings of various elements lay typically 10% from the measured ones, and within 25% four times in five, though small ones can be far off."}, "notes": ["The gradients are for atoms at rest. Vzz is the tensor's principal value of largest size. A coupling is the size of eQVzz/h, for the isotope's tabulated quadrupole moment Q (Stone, IAEA, INDC(NDS)-0833, 2021).", "The gradient at Ni is less sure than the known error says. In our repeats of gradients over 0.3 × 10²¹ V/m² that passed our other checks, our DFT code's and VASP's sizes differed by over a quarter at 17 of 48 sites of Ni and 12 of 44 of Ir, against 4% of all others.", "In our tests on five metals of lanthanides with 4f in the core, each relaxed in both codes, our DFT code's and VASP's gradients at atoms other than the lanthanide and Pt differed by up to a quarter, and small ones and their asymmetries by more.", "Any hyperfine field from the 4f moments of Ho is left out.", "The remaining notes are on the crystal's structure and ground state.", "Ho is calculated as trivalent, with its 4f electrons held in the core, so their moment and levels are left out. Its PAW file is pslibrary's, regenerated with an added f projector that was set by agreement with VASP."], "caution": "Some of these results are doubtful; see the notes after them.", "structure": {"cell": {"a": 7.184, "c": 3.728}, "sites": [["Ho", "2a", 0, 0, 0], ["Ni", "8i", 0.1541, 0.5878, 0], ["As", "4f", 0.2818, 0.2818, 0]], "relaxed_in": "r²SCAN", "starting_structure": "a calculated one from the Materials Project"}, "values": {"sites": {"Ho": {"Vzz_1e21_V_per_m2": null}, "Ni": {"Vzz_1e21_V_per_m2": -1.56, "asymmetry": 0.01, "isotope": "61Ni", "quadrupole_coupling_size_MHz": 6.11, "highest_NQR_line_MHz": 3.06}, "As": {"Vzz_1e21_V_per_m2": 6.71, "asymmetry": 0.73, "Vzz_axis": "at right angles to c", "isotope": "75As", "quadrupole_coupling_size_MHz": 50.5, "highest_NQR_line_MHz": 27.4}}}, "ground_state": {"method": "r²SCAN", "program": "our DFT code", "energy_above_hull_meV_per_atom": 2, "magnetic_order_without_4f_moments": "none"}, "notes_on_the_results": {"notes": ["In 10²¹ V/m², Vzz comes out as −5.3 (asymmetry 0.35) at Ho. That isn't given as a value, since the 4f electrons are frozen as a round shell, which leaves out their own gradient.", "By Löwdin's projections, As's p orbital along the axis of Vzz holds 1.26 electrons, and the two across it 1.33 each on average. These counts move charge from anions to cations, so they compare only between sites with like neighbours, and to about 0.03 electron. In our tests an imbalance of under 0.2 electron followed the gradient poorly.", "At Ni, a coarser mesh of k-points may change the gradient by up to a quarter, or by 0.04 × 10²¹ V/m² where it is small."]}, "run_times": {"this_property": ["Our DFT code, r²SCAN single point with electric field gradients (14 atoms, 980 k-points): 20 s on 16 vCPUs (AMD EPYC).", "Our DFT code, r²SCAN single point with electric field gradients (14 atoms, 448 k-points): 29 s on 4 vCPUs (AMD EPYC).", "Our DFT code, r²SCAN single point (14 atoms, 448 k-points): 47 s on 4 vCPUs (AMD EPYC).", "Together these used 10 vCPU-minutes."]}}